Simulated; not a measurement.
{"formula": "CsAgMnSe2", "space_group": "I-4m2", "property": "band gap", "method": {"name": "HSE06, without phonons or spin–orbit coupling", "program": "dft", "known_error": "In our tests on eight chalcogenides of divalent manganese, HSE06 missed the measured gap by 0.3 eV on average, and was about 1 eV too narrow in the one oxide."}, "notes": ["Whether the gap is direct is judged in the zone of the magnetic cell, which is twice as large as the crystal's primitive cell and folds its bands.", "The remaining notes are on the crystal's structure and ground state.", "r²SCAN+rVV10 can choose the wrong magnetic order, or give one to a crystal that really has none."], "structure": {"cell": {"a": 4.29, "c": 14.689}, "sites": [["Cs", "2a", 0, 0, 0], ["Ag", "2c", 0, 0.5, 0.25], ["Mn", "2d", 0, 0.5, 0.75], ["Se", "4e", 0, 0, 0.3549]], "relaxed_in": "r²SCAN+rVV10", "starting_structure": "a guess, made by putting other elements into another crystal's structure, and relaxing or resizing it with learned potentials"}, "values": {"band_gap_eV": 2.49, "gap_type": "direct", "least_direct_gap_eV": 2.49}, "ground_state": {"method": "r²SCAN+rVV10", "program": "dft", "energy_above_hull_meV_per_atom": 11, "band_gap_eV": 1.99, "magnetic_order": "antiferromagnetic"}, "run_times": {"this_property": ["HSE06 single point with band energies (10 atoms, 36 k-points, bands at 3 k-points, spin-polarised): 65 s on 16 vCPUs (Intel Xeon).", "PBEsol+U single point (10 atoms, 15 k-points, spin-polarised): 13 s on 4 vCPUs (Intel Xeon).", "HSE06 single point (10 atoms, 36 k-points, spin-polarised): 31 s on 16 vCPUs (Intel Xeon).", "Together these used 26 vCPU-minutes."]}}